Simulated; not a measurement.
{"step": "Ni(CH2CHCH2)2* → Ni(CH2CHCH2)* + CH2CHCH2*", "covered_by": "Cl*, 6 in the cell, or 5.2 a nm²", "face": "NiSi(111)", "about": "Part of a network of reactions for the thermal atomic layer deposition of NiSi on itself. The slab was cut from the crystal at rev-vdW-DF2's lattice (a = 5.156, b = 3.364, c = 5.600 Å), and is 8.2 Å thick, with its lowest 57% of atoms held and Ni and Si outermost. In rev-vdW-DF2 it had the lowest surface energy, by only 1 to 3%, of 39 endings of 9 low-index faces that aren't polar, each in its smallest cell, at chemical potentials midway between those of the film's equilibria with its two neighbouring solids. In rev-vdW-DF2's tests of this slab with Cl, CO and an adatom, a finer k-mesh than the energies' moved an energy of adsorption by up to 0.01 eV (0.8%), a wider cell (where the site was the same) by 0.009 eV (0.7%), and more held layers by 0.03 eV (2.3%), where the percentages are of those energies' mean size.", "method": "Plane-wave PAW DFT in our DFT code. rev-vdW-DF2 made the structures and vibrations, from starts that learned potentials proposed, and r²SCAN+rVV10, optB88-vdW and RPBE are single points on those structures. optB88-vdW is close kin to rev-vdW-DF2, so their agreement shows little. RPBE has no dispersion, so it binds large fragments too weakly, to the slab and to each other. A star marks what is adsorbed. Energies are electronic, with no zero-point energy unless they say so. PET-MAD ran with D3 dispersion. The slab is Ni42Si48, with its lowest 51 atoms held, in a cell of 1.16 nm² by 25 Å, with a dipole correction. Its k-mesh is 2×2 shifted for structures and 3×3 shifted for energies, which are extrapolated from a Gaussian smearing of 0.2 eV. Each energy had a search for lower electronic states. rev-vdW-DF2's also tested for a magnet, and the other methods have spin only where it found one. In a bond or a structure the slab's atoms are marked (s) and the layer's (l), and z is from the slab's highest atom under the layer alone. Atoms count as bonded within 1.22 times the sum of their covalent radii plus 0.1 Å, and hollows of different stacking aren't told apart. Wavenumbers are with the slab held still, so by the reduced mass the stretch of a bond to one of its atoms is too low, by up to about half where that atom is much the lighter. The layer is held still too, so the stretch of a heavy atom's bond to one of its light atoms can be several times too low. The layer's copies are spectators, and whatever the equation names is added to them. Every structure has that same count, which stay whole on the slab but are arranged anew, and its energy is taken against the layer alone, as its own search arranged it, which needn't be the lowest way. What is added can squeeze the spectators into the rest of a small cell, which can cost more than on a wide face at this coverage. Only a metal atom that is added, bare or in a complex, may bond to spectators, and not if one of its ligands is their like. Any other bond to one counts as another species, and so as another step. Whether such a layer would form, or last at a process's temperature, isn't tested here. Each reactant and product is at its lowest found, in a cell of its own with the whole layer. But Ni(CH2CHCH2)2* was sought by landing the free molecule, so a lower form may lie behind a barrier. A path may pass through such a form, and the values still count from the given one.", "the_layer_alone_in_rev-vdW-DF2": {"copies_by_their_bonds": {"Cl to 1 Si": 6}}, "search": "The learned potential PET-MAD began 64 scans, tried tops in 144 further arrangements of the spectators, and refined the lowest. DFT tried 1 of its lowest paths, and a lower one may exist. Moves between sites, of the spectators too, are taken to be faster than the step.", "known_errors": ["Against 15 barriers of small molecules on Ru, Rh, Ir and NiAl, derived from measurements (three are those of functionals that match molecular beams, one of them RPBE), the mean absolute error was 0.41 eV (46% of the mean size) in rev-vdW-DF2, 0.50 (55%) in r²SCAN+rVV10, 0.35 (39%) in optB88-vdW and 0.16 (18%) in RPBE. On average rev-vdW-DF2 put the 7 from the gas 0.56 eV (77%) too low, the 5 splittings on the surface 0.29 eV (31%) too low and the 3 recombinations 0.28 eV (22%) too high. In rev-vdW-DF2, 29 differences between them of over 0.2 eV (0.87 on average) were 58% off, and 86% had the right sign. So rev-vdW-DF2 missed our pass mark (0.2 eV and 25%, with differences under 50% off and 85% right in sign). RPBE met it. Trends between faces are barely tested. No measured case had a halogen, a precursor or a large ligand, or was on Mo or a silicide.", "In all 26 whole reactions that were checked against tabulated enthalpies (of metal halides, carbonyls and RuO₄), all four methods put the way from the gaseous precursor to the film too far uphill, by a mean 1.6 to 1.9 eV a molecule (47% to 57% of the mean size). Their spread doesn't show this error, and how it's shared among the steps is unknown.", "That check is of clean faces. Among spectators only two values were checked, water's binding among O on Ru and CO's barrier to burning among O on Rh (with 0.44 of a layer, against the measured 0.5), and the mean absolute error was 0.18 eV (20% of the mean size) in rev-vdW-DF2, 0.33 (37%) in r²SCAN+rVV10, 0.18 (21%) in optB88-vdW and 0.27 (30%) in RPBE. These are too few for a pass.", "A lower arrangement may exist. A fragment that is no step's reactant has seldom had such a start.", "Of 161 random states and tops on covered faces, a search twice as long from another seed found one lower by over 0.1 eV for 29 (18%), by 1.12 eV at most, and only a higher one for 25. It found one for 1 of the 2 that had none.", "In 14 random cases with no spin in the narrower cells, VASP's r²SCAN+rVV10 gave the saddles' heights over their two ends within 0.008 eV of this program's on average (1.0% of their mean size), and 0.04 eV at worst."], "outcome": "The top is a saddle that was converged on DFT's forces, with a negative curvature along its mode. DFT relaxations from its two sides gave the structures before and after it. Those could stop at 0.05 eV/Å, so either may be a shelf and no true minimum.", "top_above_the_reactants_eV": {"covered": {"rev-vdW-DF2": 0.15, "r²SCAN+rVV10": 0.17, "optB88-vdW": 0.1, "RPBE": 0.0, "range": "0.17 eV, 162% of their mean size (0.07 eV without RPBE)"}, "clean": {"rev-vdW-DF2": 0.6, "r²SCAN+rVV10": 0.63, "optB88-vdW": 0.67, "RPBE": 0.82}}, "top_above_the_free_molecule_eV": {"covered": {"rev-vdW-DF2": -1.53, "r²SCAN+rVV10": -1.78, "optB88-vdW": -1.6, "RPBE": 0.62, "range": "2.40 eV, 174% of their mean size (0.25 eV without RPBE)", "signs": "differ, but only by RPBE's"}, "clean": {"rev-vdW-DF2": -2.61, "r²SCAN+rVV10": -2.93, "optB88-vdW": -2.58, "RPBE": -0.97}}, "rise_of_the_top_from_the_clean_face_eV": {"rev-vdW-DF2": 1.08, "r²SCAN+rVV10": 1.15, "optB88-vdW": 0.98, "RPBE": 1.58, "range": "0.60 eV, 50% of their mean size (0.17 eV without RPBE)", "signs": "agree"}, "entrance": "PET-MAD pressed the molecule through the layer onto the slab and lifted it off in several ways, and DFT relaxed only the highest point of the lowest one or two, with the height of its centre held and springs that keep its bonds from stretching far, which can raise it. A point whose layer then moved by over 0.8 Å is passed over, so the easiest way in may be lower. It lay 4.3 Å from the slab, and at -0.32 eV against the free molecule in rev-vdW-DF2. So no clear barrier over the gas was seen, but the potential may hide one further in.", "rates": {"about": "By transition-state theory, at kT/h over the highest in free energy of the top and the two sides, with no tunnelling, diffusion or count of equivalent paths. Where two fragments meet, a constant is per site, and is to be multiplied by both coverages. The adsorbate's atoms vibrate harmonically on a rigid slab, with imaginary modes and those under 50 cm⁻¹ raised to that, which understates the entropy of what is loosely bound. They leave out the layer's own vibrations and the entropy of its arrangements. The products apart have no energy here, so no rise to them is counted.", "°C": [200, 300, 400], "forward": {"rev-vdW-DF2_zero_point_change_to_the_top_eV": -0.02, "rev-vdW-DF2_prefactor_over_the_top_at_300_°C_per_s": "1.1e+13", "log10_rate_constant_per_s": {"rev-vdW-DF2": [11.6, 11.9, 12.1], "r²SCAN+rVV10": [11.4, 11.7, 11.9], "optB88-vdW": [12.1, 12.3, 12.4], "RPBE": [13.0, 13.1, 13.1], "range": [1.6, 1.4, 1.2], "range_without_RPBE": [0.7, 0.6, 0.5]}}, "from_the_gas": {"about": "Of an ideal gas that is trapped at every collision, and then either leaves or takes this step, on 15 sites a nm². It assumes a free way to where the path begins, which may be a ready hole in the layer, so the real chance may be orders of magnitude lower.", "collisions_per_site_and_s_at_10_Pa": [6800.0, 6200.0, 5700.0], "log10_chance_per_collision_if_the_way_in_is_free": {"rev-vdW-DF2": [0.0, 0.0, 0.0], "r²SCAN+rVV10": [0.0, 0.0, 0.0], "optB88-vdW": [0.0, 0.0, 0.0], "RPBE": [-13.2, -11.8, -10.7], "range": [13.2, 11.8, 10.7], "range_without_RPBE": [0.0, 0.0, 0.0]}}}, "in_rev-vdW-DF2": {"apart": {"Ni(CH2CHCH2)2*": "Ni to 3 Si; C to 1 Ni and 1 Si; C to 1 Si"}, "along_the_path": {"before": {"eV_against_the_top_on_the_structures_mesh": -0.14, "parting_Ni1–C10_Å": 2.19, "bonded": "Ni to 3 Si; C to 1 Ni and 1 Si; C to 1 Si"}, "top": {"eV_against_the_top_on_the_structures_mesh": 0.0, "parting_Ni1–C10_Å": 3.08, "bonded": "Ni to 1 Ni and 3 Si; C to 1 Si (×2)"}, "after": {"eV_against_the_top_on_the_structures_mesh": -0.05, "parting_Ni1–C10_Å": 4.12, "bonded": "Ni to 1 Ni and 3 Si; C to 1 Si (×2)"}}, "at_the_top": {"bonds_to_the_slab_Å": {"Ni1–Si(s)": [2.25, 2.28, 2.28], "Ni1–Ni(s)": [2.72], "C2–Si(s)": [2.02], "C15–Si(s)": [1.93]}, "own_bonds_Å": {"Ni1–C5": 2.21, "C2–C5": 1.49, "Ni1–C7": 2.13, "C5–C7": 1.38, "C10–C13": 1.34, "C13–C15": 1.49}, "bader_charge_e": -1.22, "bader_charges_e": {"Ni1": -0.16, "C2": -0.55, "C5": -0.1, "C7": -0.14, "C10": -0.06, "C13": -0.04, "C15": -0.63}, "work_function_eV": {"the_layer_alone": 5.55, "with_it": 4.84}, "wavenumbers_cm-1": "73i 101 116 135 151 155 169 181 197 224 241 271 328 387 410 451 464 654 678 695 723 848 889 900 910 929 977 999 1025 1063 1114 1162 1187 1253 1278 1349 1377 1384 1413 1504 1600 2785 2928 2990 3034 3037 3042 3059 3079 3147 3152", "to_the_nearest_spectators_Å": ["H8–Cl(l) 2.57", "H6–Cl(l) 2.58", "H17–Cl(l) 2.59"], "structure_Å": "Ni1 0.00 0.00 0.94; C2 0.07 2.94 1.50; H3 0.90 3.64 1.66; H4 -0.90 3.46 1.69; C5 0.19 1.71 2.33; H6 1.20 1.55 2.71; C7 -0.85 0.87 2.69; H8 -1.88 1.14 2.49; H9 -0.69 0.09 3.45; C10 1.92 -1.18 3.03; H11 1.53 -0.31 3.55; H12 3.01 -1.26 2.97; C13 1.12 -2.15 2.56; H14 0.03 -2.05 2.66; C15 1.61 -3.42 1.96; H16 2.63 -3.63 2.31; H17 0.96 -4.26 2.26; Si(s) -1.18 -1.13 -0.65; Ni(s) -1.89 1.12 -0.66; Si(s) 0.24 1.93 -0.25; Si(s) 1.87 -0.17 -0.30; Si(s) 1.77 -3.51 0.04; Cl(l) -3.84 -0.47 2.04; Cl(l) 3.39 2.75 2.07; Cl(l) -0.19 -6.56 1.96"}}, "notes": ["Ni(CH2CHCH2)2* is bound differently on the clean face (Ni to 2 Ni and 1 Si; C to 1 Si (×2)), so the two faces' values are of unlike states.", "In RPBE the reactant lies above the free molecule at this structure, so barriers and rates from that state mean little there."], "run_times": ["a search for a fragment's layers with the learned potential PET-MAD (106 atoms): 2,197 s on 16 vCPUs (AMD EPYC).", "anneals by molecular dynamics, and relaxations with a learned potential, and not DFT (96 atoms): 116 s on one shared H100.", "relaxations with a learned potential, and not DFT (96 atoms): 2 s on one shared H100.", "rev-vdW-DF2 relaxation of a slab in our DFT code, 5 runs (96 atoms): 45 to 91 s each on 16 vCPUs (AMD EPYC).", "rev-vdW-DF2 single point on a slab in our DFT code, with a search for lower electronic states, 3 runs (96 to 113 atoms): 52 to 625 s each on 16 vCPUs (AMD EPYC, Intel Xeon).", "a search for a fragment's poses with the learned potential PET-MAD (107 atoms): 1,981 s on 16 vCPUs (AMD EPYC).", "a search for a step's saddles with the learned potential PET-MAD, 2 runs (107 to 113 atoms): 2,399 to 4,241 s each on 16 vCPUs (AMD EPYC).", "a search for a fragment's poses among spectators with the learned potential PET-MAD (113 atoms): 1,186 s on 16 vCPUs (AMD EPYC).", "rev-vdW-DF2 search for a saddle and its ends in our DFT code, with the learned potential PET-MAD choosing the steps (113 atoms): 463 s on 16 vCPUs (AMD EPYC).", "r²SCAN+rVV10 single point on a slab in our DFT code, with a search for lower electronic states, 2 runs (96 to 113 atoms): 118 to 182 s each on 16 vCPUs (AMD EPYC).", "optB88-vdW single point on a slab in our DFT code, with a search for lower electronic states, 2 runs (96 to 113 atoms): 61 to 77 s each on 16 vCPUs (AMD EPYC).", "RPBE single point on a slab in our DFT code, with a search for lower electronic states, 2 runs (96 to 113 atoms): 45 to 49 s each on 16 vCPUs (AMD EPYC).", "rev-vdW-DF2 force constants of an adsorbate by finite differences in our DFT code, 3 runs (113 atoms): 598 to 890 s each on 16 vCPUs (AMD EPYC, Intel Xeon)."]}